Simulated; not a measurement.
{"formula": "TlAlTe2", "space_group": "C2/m", "property": "spin–orbit splittings at the band edges", "method": {"name": "r²SCAN with spin–orbit coupling", "program": "dft", "known_error": "In our tests on 11 semiconductors with no atom heavier than tellurium, r²SCAN's split-off energies were typically 5% under the measured ones (in Carrier and Wei, arXiv:cond-mat/0403409), while its gaps are usually too narrow, and its spin splittings have had only one test against measurement (Sakano et al., arXiv:1205.3005)."}, "notes": ["The bands, and so the gap, were made self-consistent with spin–orbit coupling, with no atom moved.", "The crystal has an inversion, which with time reversal keeps every level twofold, so no band's spins are split.", "Coordinates of k are in the reciprocal axes of the conventional cell.", "The remaining notes are on the crystal's structure and ground state.", "Without spin–orbit coupling, a narrow gap in r²SCAN+rVV10 of a compound of Sb, Te, Hg or Tl can be too wide as well as too narrow.", "With spin–orbit coupling a gap in r²SCAN+rVV10 is usually too narrow, so it needn't be nearer the real one than the gap without."], "caution": "The crystal's structure or ground state is in some doubt; see the notes after the results.", "values": {"r²SCAN_gap_without_the_coupling_eV": 1.06, "r²SCAN_gap_with_the_coupling_eV": 0.89, "valence_top_at": "zone-boundary point k = (0, 1, 0.5)", "conduction_bottom_at": "near k = (0.06, 1, 0.19)", "valence_spin_splitting_meV": 0, "valence_spin_splitting_coefficient_α_eV_Å": 0, "conduction_spin_splitting_meV": 0, "conduction_spin_splitting_coefficient_α_eV_Å": 0}, "structure": {"cell": {"a": 7.231, "b": 12.445, "c": 6.649, "beta": 120.63}, "sites": [["Tl", "4g", 0, 0.2165, 0], ["Al", "4i", 0.4855, 0, 0.7362], ["Te", "4h", 0, 0.3341, 0.5], ["Te", "4i", 0.176, 0, 0.8354]], "relaxed_in": "r²SCAN+rVV10", "starting_structure": "a calculated one from the Alexandria database"}, "ground_state": {"method": "r²SCAN+rVV10", "program": "dft", "energy_above_hull_meV_per_atom": 32, "magnetic_order": "none"}, "notes_on_the_results": {"notes": ["Without the coupling, neither edge is a threefold level that lies clear of the other bands, so no split-off energy is given.", "The remaining notes are on the crystal's structure and ground state.", "The crystal lies 32 meV per atom above another structure of this formula, one built by analogy with a form of TlGaTe₂, in space group I4/mcm."]}, "run_times": {"this_property": ["r²SCAN single point, 2 runs (8 atoms): 8 s (40 k-points) and 23 s (150 k-points) on 4 vCPUs (Intel Xeon).", "r²SCAN single point with band energies, 4 runs (8 atoms, 40 k-points): from 10 s (bands at 17 k-points) to 31 s (bands at 98 k-points) on 4 vCPUs (Intel Xeon), summing to 93 s.", "r²SCAN+SOC single point with band energies (8 atoms, 40 k-points, with a search for the band edges over many further k-points): 14 s on 16 vCPUs (Intel Xeon).", "Together these used 12 vCPU-minutes."]}}